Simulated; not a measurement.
{"formula": "Mg2Ag3Ga", "space_group": "Cmmm", "property": "optical response and colour of a metal", "method": {"name": "r²SCAN", "program": "dft", "known_error": "In our tests on 21 metals, its reflectance near 633 nm missed the measured one by 4 percentage points in the median, but by 19 to 28 in copper, TiN and AuAl₂, and in an earlier test by 38 in VN."}, "notes": ["The spectrum is that of independent particles, without local fields or spin–orbit coupling. The free electrons' damping isn't calculated, but taken as 0.1 eV. The transitions between bands are smeared by 0.1 eV, and their lifetimes, which would smooth peaks and dips, are left out.", "A reflectance is a flat surface's at normal incidence, and the colour is that of its mirror reflection in daylight. They and ε are means over polarisations. The film is free-standing and has that mean ε, and the sunlight is AM1.5G. The sphere is far smaller than the wavelength, and a value for a range is a mean over photon energy. The dip is the lowest clear local minimum from 390 to 750 nm, and its place is only rough.", "r²SCAN puts the filled d bands of Ag too high, so any transitions from them begin too low, in a true metal by some tenths of an eV.", "The lowest plasmon is taken as the first energy at which ε₁ rises through zero with an ε₂ under 2, or under 5 if that zero is sharp. The strongest peak of energy loss can lie far higher. Over 8 eV ε₁ often grazes zero, so the plasmon can be many eV wide, and another zero could have counted. Its energy hasn't been tested against measurement."], "values": {"unscreened_plasma_energy_of_free_electrons_eV": 7.12, "least_unscreened_plasma_energy_over_polarisations_eV": 6.34, "polarisation_of_plasmon_and_onset": "along c", "lowest_plasmon_eV": 9.55, "interband_onset_eV": null, "reflectance_percent": {"450 nm": 70, "550 nm": 68, "633 nm": 73, "650 nm": 75}, "permittivity_at_633_nm": {"ε1": -16, "ε2": 15}, "dip_in_reflectance": {"wavelength_nm": 560, "reflectance_percent": 68}, "interband_ε2": {"0.5 eV": 98, "0.75 eV": 49, "1 eV": 29, "1.25 eV": 27, "1.5 eV": 22, "2 eV": 14, "3 eV": 9.9, "5 eV": 2.1}, "plasmonic_quality_−ε1/ε2_at_633_nm": 1.0, "colour_CIELAB": {"L*": 87, "a*": 2, "b*": -1, "C*": 2}, "sunlight_absorbed_by_an_opaque_piece_percent": 22, "daylight_through_a_10_nm_film_percent": 23, "width_of_hyperbolic_range_eV": 0.0, "absorption_of_a_small_sphere_in_water_um2_per_um3": {"400 to 700 nm": 13, "700 to 1350 nm": 2.8}, "mean_interband_ε2_from_800_to_2500_nm": 40}, "structure": {"cell": {"a": 4.391, "b": 13.142, "c": 3.624}, "sites": [["Mg", "4i", 0, 0.3366, 0], ["Ag", "2c", 0.5, 0, 0.5], ["Ag", "4j", 0, 0.1656, 0.5], ["Ga", "2a", 0, 0, 0]], "relaxed_in": "r²SCAN", "starting_structure": "a calculated one from the Alexandria database"}, "ground_state": {"method": "r²SCAN", "program": "dft", "energy_above_hull_meV_per_atom": 26, "magnetic_order": "none"}, "notes_on_the_results": {"notes": ["The free electrons' plasma energy is 7.12 eV (7.3 along a, 6.3 along b and 7.7 along c). The plasmon is given for light polarised along c, where the crystal conducts best. With the transitions between bands, the lowest plasmon lies at 9.55 eV, where that polarisation's ε₁ rises through zero and ε₂, with the free electrons' part, is 1.3.", "For light polarised along c, the ε₂ of the transitions between bands is already over 1 at 0.3 eV, the lowest energy that is looked at, so no onset is given. A clear window, in which it stays under 1 just above the plasmon, is looked for only where the plasmon lies under 5 eV.", "At 633 nm, depending on the polarisation, it reflects 69% along a, 73% along b and 77% along c, a contrast of 7 points by the unrounded values.", "Between 0.5 and 5 eV, a small sphere of it in water absorbs with its most prominent peak at 4.88 eV, where its cross-section for each volume is 241 μm² per μm³ and ε is −3.4 + 2.0i for the polarisation that absorbs most. The sphere's plasmon needs ε₁ near −3.5 and a small ε₂."]}, "run_times": {"this_property": ["r²SCAN single point with independent-particle optics (6 atoms, 560 k-points, 140-point k-mesh for the optics, 79 bands, k·p interpolation between the k-points): 67 s on 4 vCPUs (Intel Xeon)."]}}